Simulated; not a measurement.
{"formula": "SrGa2O4", "space_group": "P2_1/c", "property": "point defect", "of": {"defect": "interstitial Ga"}, "method": {"name": "HSE06 supercell at one k-point, with the atoms held where r²SCAN left them after a search in PBEsol, and corrected for its size", "program": "VASP 6.6.1, with our DFT code for the band gap and the permittivities, and pydefect 0.10.1 for the correction", "known_error": "This sort of defect wasn't checked systematically, but donors' levels deeper than 0.1 eV were 0.3 eV from measured ones on average, and anion vacancies' 0.5 eV."}, "notes": ["Charges from +3 to +1 were calculated, in a supercell of 112 atoms whose images lie 12.3 Å apart. There, at one mean-value k-point, away from Γ, VASP relaxed eight defect structures with PBEsol, and then, with r²SCAN, the best at each charge that the defect held. A relaxation stops, often at its first step in the second functional, once it is predicted to gain under 4 meV more in the first or 8 meV in the second, and that gain is counted. One that runs out of steps may have up to 50 meV left. The size correction (after Kumagai and Oba) uses a static permittivity of 8.4 to 11.0 by axis.", "Only its likeliest places were calculated, so a lower one may have been missed. Only the nearest neighbours are listed, so longer bonds may be left out.", "The remaining notes are on the crystal's structure and ground state.", "The gap in r²SCAN is typically 20 to 30% too narrow, by our tests."], "caution": "Some of these results are doubtful; see the notes after them.", "values": {"host_band_gap_eV": 4.93, "stable_charges": null, "transition_levels": [{"charges": "+3/+1", "above_valence_band_eV": 3.01, "below_conduction_band_eV": 1.92}, {"charges": "+1/0", "above_valence_band_eV": null, "below_conduction_band_eV": null}]}, "structure": {"cell": {"a": 8.387, "b": 8.99, "c": 10.687, "beta": 93.98}, "sites": [["Sr", "4e", 0.0041, 0.2119, 0.3692], ["Sr", "4e", 0.4639, 0.7374, 0.151], ["Ga", "4e", 0.1777, 0.0559, 0.1402], ["Ga", "4e", 0.2201, 0.5645, 0.3697], ["Ga", "4e", 0.2945, 0.1078, 0.6206], ["Ga", "4e", 0.3043, 0.5948, 0.8901], ["O", "4e", 0.0212, 0.0114, 0.8203], ["O", "4e", 0.1524, 0.2439, 0.076], ["O", "4e", 0.2173, 0.5647, 0.0419], ["O", "4e", 0.2261, 0.7495, 0.2926], ["O", "4e", 0.2594, 0.5859, 0.5395], ["O", "4e", 0.2829, 0.0792, 0.2983], ["O", "4e", 0.3516, 0.0585, 0.7859], ["O", "4e", 0.4903, 0.161, 0.5669]], "relaxed_in": "r²SCAN", "starting_structure": "a calculated one from the Materials Project"}, "ground_state": {"method": "r²SCAN", "program": "our DFT code", "energy_above_hull_meV_per_atom": 0, "magnetic_order": "none"}, "notes_on_the_results": {"notes": ["VASP then ran HSE06 on three of the defect's structures and on the perfect cell, with the atoms held. Those are the states that were stable in r²SCAN or might become so, and the hybrid hasn't tested any other charge. The valence-band top is the perfect cell's highest level, moved by r²SCAN's step from its k-point to the true top, and the gap of 4.9 eV is HSE06's by our DFT code.", "The study in r²SCAN has these doubts. No charge more negative than +1 was calculated. The defect may rearrange again to take more carriers, so which of those are stable isn't known. The hybrid ran only on its structures, so a level beside a charge of 0 isn't settled here either.", "As the Fermi level rises through the gap, the defect's charge seems to go from +3 to +1, then 0. (+3/+1) lies 3.01 eV above the valence-band top and 1.92 eV below the conduction-band bottom. It takes more than one electron at once (negative U), and there the charge +2 lies 0.46 eV higher. (+1/0) is shallow: no supercell had that charge, and a hydrogen-like model with a calculated band mass of 0.38 free-electron masses binds it by roughly 0.053 eV. No negative state was found to be stable in the gap.", "Counting from the valence-band top, the study from r²SCAN's energies, in the same gap, has (+3/+1) at 2.93 eV; (+1/0) shallow, about 0.053 eV from the conduction-band bottom by a hydrogen-like model. Not all of that study's levels are settled.", "At a charge of +3, it has 4 O at 1.86 to 1.90 Å, and 2 O atoms have moved 0.9 to 1.0 Å towards it. At a charge of +1, it has 3 O at 2.13 to 2.54 Å.", "No run was made at a charge of 0, so a deeper state there isn't ruled out. No run was made at a negative charge, since the search stops where PBEsol shows no level of the defect's own for more electrons, so such a state isn't ruled out. No search was made for a distortion that traps its electron on the host's atoms, and one so light is taken to stay free.", "HSE06 often makes so wide a gap too narrow, by a few tenths of an eV or, in the widest, by over 2 eV, so levels may lie further from one edge or both than is given, and one just inside the true gap may be missed."]}, "run_times": {"this_property": ["Our DFT code, r²SCAN single point (56 atoms, 12 k-points): 14 s on 16 vCPUs (AMD EPYC).", "Our DFT code, HSE06 single point (56 atoms, 8 k-points): 3.0 min on 32 vCPUs (AMD EPYC).", "Our DFT code, r²SCAN single point with band energies (56 atoms, 30 k-points, bands at 4 k-points): 21 s on 16 vCPUs (AMD EPYC).", "Our DFT code, r²SCAN DFPT Γ-point phonons, permittivity and Born charges with their ground state (56 atoms, 12 k-points, further k-points of its own for the field's response): 7.0 min on 16 vCPUs (AMD EPYC).", "pydefect, finite-size charge corrections, 14 runs: 2 to 3 s each on 4 vCPUs (AMD EPYC), summing to 37 s.", "Its runs, timed or not, include those on the perfect crystal, and the semilocal search for the defect's structures."]}}